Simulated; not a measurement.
{"material": "amorphous Si₀.₇Sc₀.₃O₁.₈₅ on 4H-SiC", "family": "amorphous insulators on GaN and silicon carbide", "design": {"channel": "4H-SiC", "host": "Si", "guest": "Sc", "share": 0.3, "nitrogen": 0}, "what": "one periodic stack of amorphous Si₀.₇Sc₀.₃O₁.₈₅ and 4H-SiC(0001), with two interfaces", "formula": "Sc12C120H24O86Si148", "method": "Quenched from the melt with the learned potential PET-MAD, and partly relaxed in r²SCAN with the channel's inner planes held. The barriers use this stack's line-up, HSE06 edges for the channel, and dielectric-dependent PBE0 edges for the vibrating glass. The channel is two mirrored halves, whose backs are capped with hydrogen and face each other across a gap.", "check_against_measurements": {"summary": "Barriers for holes were compared with 18 photoemission values from three groups, mostly of simple oxides on GaN. A change of insulator within one group's values was 0.63 eV off, against 1.03 eV for predicting no change, but among the metal oxides alone it was hardly better than predicting no change. Barriers for electrons failed the same check (1.6 eV off, no better than no change), and oxynitrides, the interface's own dipole and the other properties are unchecked.", "properties": {"barrier for holes": {"bar": "missed, with an error in a change of 0.63 eV, where 0.5 was allowed and predicting no change gives 1.03", "least_change_taken_as_resolved": "0.65 eV"}}, "failed": {"barrier for electrons": "an error in a change of 1.63 eV, against a bar of 0.50 and 1.60 for predicting no change"}}, "known_limit": "Against 12 measured cases on GaN and SiC, ten of this method's conduction edges were within about 0.8 eV, as often high as low. MgO's was about 3 eV too low, and that of an oxide of Al and Ti 1.5 eV too high. So a change in the barrier for electrons between insulators was no better than predicting none.", "caveats": ["By our own rule, a cell is partly crystallised if its cations' strongest Bragg peak is over half a perfect crystal's. Glassy ones have 0.15 to 0.4 of it, and some lie between.", "The hybrid's gaps of these glasses can miss those of real films by about 2 eV either way. Silica's is 9.9 eV against a measured 8.9 (Afanas'ev and Stesmans, 2000), and MgO's barriers on GaN are 2.3 eV for holes and 0.1 for electrons, against a measured 1.2 and 2.8 (Supardan and colleagues, 2019)."], "against_photoemission": "This very pair wasn't compared. In the check's SiO₂ on 4H-SiC, the insulator's conduction edge over the channel's valence edge is 0.13 eV above one group's measured value, and the barrier for holes is 0.88 eV above one group's measured value. This design may miss by another amount.", "quench_ps": 13.8, "partly_crystallised": false, "strongest_bragg_peak_of_the_cations": 0.252, "barriers_ev": {"electrons": 1.783, "holes": 3.336}, "r2scan_gap_at_one_k_point_ev": 1.979, "largest_force_left_ev_angstrom": 0.091, "structure_from_learned_potential": {"lattice_angstrom": [[9.228, 5.328, 0.0], [-9.228, 5.328, 0.0], [0.0, 0.0, 46.649]], "sites_fractional": [["Si", 0.0019, 0.4993, 0.5861], ["Si", 0.1627, 0.8302, 0.5881], ["Si", 0.992, 0.9948, 0.5879], ["Si", 0.1619, 0.3318, 0.5867], ["Si", 0.3346, 0.6695, 0.5864], ["Si", 0.3241, 0.1609, 0.5892], ["Si", 0.4924, 0.4976, 0.589], ["Si", 0.6644, 0.8326, 0.5848], ["Si", 0.4993, 0.0004, 0.5861], ["Si", 0.6655, 0.3388, 0.5887], ["Si", 0.8338, 0.6673, 0.5871], ["Si", 0.8333, 0.17, 0.5864], ["C", 0.1668, 0.6664, 0.5737], ["C", 0.3308, 0.9991, 0.5748], ["C", 0.1613, 0.1638, 0.5748], ["C", 0.3301, 0.4995, 0.5742], ["C", 0.4995, 0.8344, 0.5721], ["C", 0.4943, 0.3312, 0.5758], ["C", 0.6629, 0.6631, 0.5744], ["C", 0.8299, 0.001, 0.5735], ["C", 0.6653, 0.1706, 0.5748], ["C", 0.8339, 0.5006, 0.5743], ["C", 0.9985, 0.8332, 0.5735], ["C", 0.9986, 0.3333, 0.5722], ["Si", 0.1666, 0.6666, 0.5333], ["Si", 0.3326, 0.0, 0.5339], ["Si", 0.1657, 0.1658, 0.5339], ["Si", 0.3329, 0.4999, 0.5336], ["Si", 0.4998, 0.8335, 0.5325], ["Si", 0.4986, 0.3328, 0.5343], ["Si", 0.6657, 0.6655, 0.5336], ["Si", 0.833, 0.0004, 0.5332], ["Si", 0.6665, 0.1678, 0.5337], ["Si", 0.8334, 0.5, 0.5336], ["Si", 0.9999, 0.8334, 0.5335], ["Si", 0.9999, 0.3334, 0.5327], ["C", 0.1667, 0.5, 0.5201], ["C", 0.3333, 0.8333, 0.5201], ["C", 0.1667, 1.0, 0.5201], ["C", 0.3333, 0.3333, 0.5201], ["C", 0.5, 0.6667, 0.5201], ["C", 0.5, 0.1667, 0.5201], ["C", 0.6667, 0.5, 0.5201], ["C", 0.8333, 0.8333, 0.5201], ["C", 0.6667, 1.0, 0.5201], ["C", 0.8333, 0.3333, 0.5201], ["C", 0.0, 0.6667, 0.5201], ["C", 0.0, 0.1667, 0.5201], ["Si", 0.1667, 0.5, 0.4795], ["Si", 0.3333, 0.8333, 0.4795], ["Si", 0.1667, 1.0, 0.4795], ["Si", 0.3333, 0.3333, 0.4795], ["Si", 0.5, 0.6667, 0.4795], ["Si", 0.5, 0.1667, 0.4795], ["Si", 0.6667, 0.5, 0.4795], ["Si", 0.8333, 0.8333, 0.4795], ["Si", 0.6667, 1.0, 0.4795], ["Si", 0.8333, 0.3333, 0.4795], ["Si", 0.0, 0.6667, 0.4795], ["Si", 0.0, 0.1667, 0.4795], ["C", 0.1667, 0.6667, 0.466], ["C", 0.3333, 0.0, 0.466], ["C", 0.1667, 0.1667, 0.466], ["C", 0.3333, 0.5, 0.466], ["C", 0.5, 0.8333, 0.466], ["C", 0.5, 0.3333, 0.466], ["C", 0.6667, 0.6667, 0.466], ["C", 0.8333, 0.0, 0.466], ["C", 0.6667, 0.1667, 0.466], ["C", 0.8333, 0.5, 0.466], ["C", 0.0, 0.8333, 0.466], ["C", 0.0, 0.3333, 0.466], ["Si", 0.1667, 0.6667, 0.4255], ["Si", 0.3333, 0.0, 0.4255], ["Si", 0.1667, 0.1667, 0.4255], ["Si", 0.3333, 0.5, 0.4255], ["Si", 0.5, 0.8333, 0.4255], ["Si", 0.5, 0.3333, 0.4255], ["Si", 0.6667, 0.6667, 0.4255], ["Si", 0.8333, 0.0, 0.4255], ["Si", 0.6667, 0.1667, 0.4255], ["Si", 0.8333, 0.5, 0.4255], ["Si", 0.0, 0.8333, 0.4255], ["Si", 0.0, 0.3333, 0.4255], ["C", 1.0, 0.5, 0.4122], ["C", 0.1667, 0.8333, 0.4122], ["C", 0.0, 0.0, 0.4122], ["C", 0.1667, 0.3333, 0.4122], ["C", 0.3333, 0.6667, 0.4122], ["C", 0.3333, 0.1667, 0.4122], ["C", 0.5, 0.5, 0.4122], ["C", 0.6667, 0.8333, 0.4122], ["C", 0.5, 1.0, 0.4122], ["C", 0.6667, 0.3333, 0.4122], ["C", 0.8333, 0.6667, 0.4122], ["C", 0.8333, 0.1667, 0.4122], ["Si", 1.0, 0.5, 0.3716], ["Si", 0.1667, 0.8333, 0.3716], ["Si", 0.0, 0.0, 0.3716], ["Si", 0.1667, 0.3333, 0.3716], ["Si", 0.3333, 0.6667, 0.3716], ["Si", 0.3333, 0.1667, 0.3716], ["Si", 0.5, 0.5, 0.3716], ["Si", 0.6667, 0.8333, 0.3716], ["Si", 0.5, 1.0, 0.3716], ["Si", 0.6667, 0.3333, 0.3716], ["Si", 0.8333, 0.6667, 0.3716], ["Si", 0.8333, 0.1667, 0.3716], ["C", 0.1667, 0.6667, 0.358], ["C", 0.3333, 0.0, 0.358], ["C", 0.1667, 0.1667, 0.358], ["C", 0.3333, 0.5, 0.358], ["C", 0.5, 0.8333, 0.358], ["C", 0.5, 0.3333, 0.358], ["C", 0.6667, 0.6667, 0.358], ["C", 0.8333, 0.0, 0.358], ["C", 0.6667, 0.1667, 0.358], ["C", 0.8333, 0.5, 0.358], ["C", 0.0, 0.8333, 0.358], ["C", 0.0, 0.3333, 0.358], ["H", 0.1667, 0.6667, 0.3351], ["H", 0.3333, 0.0, 0.3351], ["H", 0.1667, 0.1667, 0.3351], ["H", 0.3333, 0.5, 0.3351], ["H", 0.5, 0.8333, 0.3351], ["H", 0.5, 0.3333, 0.3351], ["H", 0.6667, 0.6667, 0.3351], ["H", 0.8333, 0.0, 0.3351], ["H", 0.6667, 0.1667, 0.3351], ["H", 0.8333, 0.5, 0.3351], ["H", 0.0, 0.8333, 0.3351], ["H", 0.0, 0.3333, 0.3351], ["Si", 0.0061, 0.5098, 0.0005], ["Si", 0.1702, 0.8373, 0.0014], ["Si", 0.0045, 0.0008, 0.9999], ["Si", 0.1669, 0.3366, 0.9992], ["Si", 0.3325, 0.6712, 0.9991], ["Si", 0.34, 0.1729, 0.9997], ["Si", 0.5047, 0.5051, 1.0], ["Si", 0.6696, 0.8341, 0.9987], ["Si", 0.5039, 0.0092, 0.9981], ["Si", 0.6703, 0.3383, 0.0004], ["Si", 0.8336, 0.6697, 0.0002], ["Si", 0.8408, 0.176, 0.9985], ["C", 0.1707, 0.6717, 0.0152], ["C", 0.3373, 0.0053, 0.0134], ["C", 0.1706, 0.1705, 0.0125], ["C", 0.3354, 0.5037, 0.012], ["C", 0.5031, 0.839, 0.011], ["C", 0.5035, 0.3387, 0.0139], ["C", 0.6686, 0.6706, 0.0145], ["C", 0.8362, 0.0042, 0.0117], ["C", 0.6716, 0.1707, 0.0129], ["C", 0.8361, 0.5041, 0.0131], ["C", 0.0013, 0.8344, 0.0138], ["C", 0.0035, 0.3399, 0.0135], ["Si", 0.1674, 0.6672, 0.0546], ["Si", 0.3344, 0.001, 0.0539], ["Si", 0.1675, 0.1674, 0.0536], ["Si", 0.3334, 0.5006, 0.0533], ["Si", 0.5005, 0.8346, 0.053], ["Si", 0.5005, 0.3343, 0.0541], ["Si", 0.6669, 0.6673, 0.0542], ["Si", 0.8335, 0.0006, 0.0532], ["Si", 0.6676, 0.167, 0.0535], ["Si", 0.8336, 0.5006, 0.0539], ["Si", 0.9999, 0.8332, 0.0541], ["Si", 0.0004, 0.3344, 0.0538], ["C", 0.1667, 0.5, 0.0674], ["C", 0.3333, 0.8333, 0.0674], ["C", 0.1667, 1.0, 0.0674], ["C", 0.3333, 0.3333, 0.0674], ["C", 0.5, 0.6667, 0.0674], ["C", 0.5, 0.1667, 0.0674], ["C", 0.6667, 0.5, 0.0674], ["C", 0.8333, 0.8333, 0.0674], ["C", 0.6667, 1.0, 0.0674], ["C", 0.8333, 0.3333, 0.0674], ["C", 0.0, 0.6667, 0.0674], ["C", 0.0, 0.1667, 0.0674], ["Si", 0.1667, 0.5, 0.1079], ["Si", 0.3333, 0.8333, 0.1079], ["Si", 0.1667, 1.0, 0.1079], ["Si", 0.3333, 0.3333, 0.1079], ["Si", 0.5, 0.6667, 0.1079], ["Si", 0.5, 0.1667, 0.1079], ["Si", 0.6667, 0.5, 0.1079], ["Si", 0.8333, 0.8333, 0.1079], ["Si", 0.6667, 1.0, 0.1079], ["Si", 0.8333, 0.3333, 0.1079], ["Si", 0.0, 0.6667, 0.1079], ["Si", 0.0, 0.1667, 0.1079], ["C", 0.1667, 0.6667, 0.1215], ["C", 0.3333, 0.0, 0.1215], ["C", 0.1667, 0.1667, 0.1215], ["C", 0.3333, 0.5, 0.1215], ["C", 0.5, 0.8333, 0.1215], ["C", 0.5, 0.3333, 0.1215], ["C", 0.6667, 0.6667, 0.1215], ["C", 0.8333, 0.0, 0.1215], ["C", 0.6667, 0.1667, 0.1215], ["C", 0.8333, 0.5, 0.1215], ["C", 0.0, 0.8333, 0.1215], ["C", 0.0, 0.3333, 0.1215], ["Si", 0.1667, 0.6667, 0.1619], ["Si", 0.3333, 0.0, 0.1619], ["Si", 0.1667, 0.1667, 0.1619], ["Si", 0.3333, 0.5, 0.1619], ["Si", 0.5, 0.8333, 0.1619], ["Si", 0.5, 0.3333, 0.1619], ["Si", 0.6667, 0.6667, 0.1619], ["Si", 0.8333, 0.0, 0.1619], ["Si", 0.6667, 0.1667, 0.1619], ["Si", 0.8333, 0.5, 0.1619], ["Si", 0.0, 0.8333, 0.1619], ["Si", 0.0, 0.3333, 0.1619], ["C", 1.0, 0.5, 0.1753], ["C", 0.1667, 0.8333, 0.1753], ["C", 0.0, 0.0, 0.1753], ["C", 0.1667, 0.3333, 0.1753], ["C", 0.3333, 0.6667, 0.1753], ["C", 0.3333, 0.1667, 0.1753], ["C", 0.5, 0.5, 0.1753], ["C", 0.6667, 0.8333, 0.1753], ["C", 0.5, 1.0, 0.1753], ["C", 0.6667, 0.3333, 0.1753], ["C", 0.8333, 0.6667, 0.1753], ["C", 0.8333, 0.1667, 0.1753], ["Si", 1.0, 0.5, 0.2159], ["Si", 0.1667, 0.8333, 0.2159], ["Si", 0.0, 0.0, 0.2159], ["Si", 0.1667, 0.3333, 0.2159], ["Si", 0.3333, 0.6667, 0.2159], ["Si", 0.3333, 0.1667, 0.2159], ["Si", 0.5, 0.5, 0.2159], ["Si", 0.6667, 0.8333, 0.2159], ["Si", 0.5, 1.0, 0.2159], ["Si", 0.6667, 0.3333, 0.2159], ["Si", 0.8333, 0.6667, 0.2159], ["Si", 0.8333, 0.1667, 0.2159], ["C", 0.1667, 0.6667, 0.2294], ["C", 0.3333, 0.0, 0.2294], ["C", 0.1667, 0.1667, 0.2294], ["C", 0.3333, 0.5, 0.2294], ["C", 0.5, 0.8333, 0.2294], ["C", 0.5, 0.3333, 0.2294], ["C", 0.6667, 0.6667, 0.2294], ["C", 0.8333, 0.0, 0.2294], ["C", 0.6667, 0.1667, 0.2294], ["C", 0.8333, 0.5, 0.2294], ["C", 0.0, 0.8333, 0.2294], ["C", 0.0, 0.3333, 0.2294], ["H", 0.1667, 0.6667, 0.2524], ["H", 0.3333, 0.0, 0.2524], ["H", 0.1667, 0.1667, 0.2524], ["H", 0.3333, 0.5, 0.2524], ["H", 0.5, 0.8333, 0.2524], ["H", 0.5, 0.3333, 0.2524], ["H", 0.6667, 0.6667, 0.2524], ["H", 0.8333, 0.0, 0.2524], ["H", 0.6667, 0.1667, 0.2524], ["H", 0.8333, 0.5, 0.2524], ["H", 0.0, 0.8333, 0.2524], ["H", 0.0, 0.3333, 0.2524], ["Si", 0.7019, 0.4106, 0.657], ["O", 0.4816, 0.3339, 0.7657], ["O", 0.2829, 0.5761, 0.8691], ["O", 0.0736, 0.919, 0.7237], ["Si", 0.3008, 0.614, 0.6937], ["O", 0.7767, 0.5408, 0.7716], ["O", 0.5426, 0.1917, 0.8126], ["O", 0.8642, 0.1985, 0.9635], ["O", 0.6688, 0.6479, 0.9166], ["O", 0.532, 0.2212, 0.917], ["O", 0.9297, 0.1491, 0.8399], ["Sc", 0.0563, 0.676, 0.6539], ["O", 0.4618, 0.6137, 0.7809], ["O", 0.718, 0.6107, 0.8251], ["Si", 0.5338, 0.2716, 0.8835], ["O", 0.0014, 0.138, 0.9232], ["Sc", 0.5794, 0.5188, 0.789], ["O", 0.1427, 0.332, 0.6218], ["Si", 0.0014, 0.3322, 0.6357], ["O", 0.9909, 0.9296, 0.8263], ["O", 0.3642, 0.6954, 0.6212], ["O", 0.7199, 0.9232, 0.7512], ["O", 0.6773, 0.3663, 0.8667], ["Sc", 0.3213, 0.4059, 0.849], ["O", 0.8838, 0.1093, 0.7863], ["Sc", 0.2529, 0.1053, 0.8822], ["O", 0.1882, 0.4924, 0.7168], ["O", 0.8577, 0.9303, 0.6979], ["O", 0.4216, 0.38, 0.8169], ["O", 0.3688, 0.1836, 0.9649], ["Si", 0.3976, 0.856, 0.7355], ["O", 0.353, 0.0439, 0.6716], ["Sc", 0.5121, 0.2132, 0.7394], ["O", 0.8675, 0.4987, 0.6679], ["Si", 0.9785, 0.3247, 0.8356], ["Si", 0.0355, 0.1778, 0.7696], ["O", 0.1499, 0.3285, 0.9644], ["O", 0.2086, 0.6617, 0.6741], ["O", 0.8457, 0.3167, 0.8142], ["Si", 0.8078, 0.7378, 0.8948], ["O", 0.8319, 0.6688, 0.622], ["O", 0.4701, 0.4934, 0.6239], ["O", 0.1109, 0.3453, 0.7639], ["Si", 0.0451, 0.1017, 0.8283], ["O", 0.7064, 0.3789, 0.7224], ["O", 0.4131, 0.7441, 0.7148], ["Si", 0.0815, 0.8508, 0.813], ["O", 0.4087, 0.322, 0.8818], ["O", 0.5415, 0.8712, 0.6667], ["O", 0.3962, 0.5578, 0.6753], ["Si", 0.1681, 0.9127, 0.7499], ["O", 0.3546, 0.74, 0.8182], ["Sc", 0.4394, 0.9898, 0.835], ["O", 0.5247, 0.5222, 0.9648], ["O", 0.4719, 0.8713, 0.8632], ["Si", 0.0329, 0.0094, 0.9316], ["O", 0.6259, 0.5076, 0.6661], ["Si", 0.4025, 0.7122, 0.851], ["Si", 0.8298, 0.0201, 0.7242], ["Sc", 0.5304, 0.0428, 0.6798], ["O", 0.8129, 0.6666, 0.9652], ["O", 0.705, 0.2587, 0.7666], ["O", 0.6568, 0.2548, 0.6727], ["O", 0.6376, 0.0327, 0.8014], ["Si", 0.1675, 0.6849, 0.9518], ["O", 0.783, 0.1278, 0.7101], ["Si", 0.3681, 0.6901, 0.7854], ["O", 0.511, 0.6484, 0.8435], ["O", 0.88, 0.6493, 0.8823], ["O", 0.0118, 0.4852, 0.6217], ["O", 0.0124, 0.9886, 0.9657], ["Si", 0.7945, 0.43, 0.7526], ["O", 0.1713, 0.8261, 0.9666], ["Si", 0.1204, 0.4826, 0.7482], ["O", 0.6499, 0.8275, 0.621], ["Si", 0.0093, 0.2675, 0.9426], ["O", 0.3059, 0.0708, 0.7572], ["O", 0.2548, 0.9746, 0.8188], ["O", 0.1525, 0.8121, 0.6221], ["O", 0.9934, 0.3278, 0.6692], ["O", 0.2074, 0.609, 0.7709], ["O", 0.1873, 0.0451, 0.9196], ["Sc", 0.3548, 0.1945, 0.7973], ["O", 0.6693, 0.8077, 0.9636], ["Sc", 0.8472, 0.5364, 0.8477], ["O", 0.9171, 0.8711, 0.9141], ["O", 0.9671, 0.7952, 0.6729], ["Sc", 0.8553, 0.3341, 0.6966], ["O", 0.2988, 0.144, 0.6239], ["O", 0.0248, 0.5398, 0.9658], ["O", 0.1437, 0.3882, 0.8258], ["Si", 0.7275, 0.9611, 0.7859], ["O", 0.6567, 0.3275, 0.9655], ["O", 0.5099, 0.9831, 0.6211], ["Si", 0.4579, 0.4665, 0.6586], ["O", 0.1286, 0.1517, 0.7947], ["O", 0.9586, 0.971, 0.622], ["Sc", 0.8246, 0.8142, 0.646], ["Si", 0.6688, 0.6618, 0.9512], ["O", 0.9659, 0.428, 0.8595], ["O", 0.8549, 0.1961, 0.6213], ["Si", 0.5075, 0.8375, 0.634], ["Si", 0.5141, 0.1909, 0.9508], ["O", 0.0668, 0.8475, 0.7778], ["O", 0.9939, 0.1027, 0.7385], ["O", 0.4328, 0.107, 0.8683], ["O", 0.2289, 0.8139, 0.736], ["O", 0.4456, 0.846, 0.768], ["Si", 0.2816, 0.1331, 0.659], ["O", 0.4931, 0.0203, 0.723], ["O", 0.3084, 0.6752, 0.9643], ["O", 0.1229, 0.0721, 0.674], ["O", 0.0315, 0.3854, 0.9194], ["O", 0.9551, 0.4552, 0.7413], ["Si", 0.6904, 0.2069, 0.8001], ["Si", 0.6878, 0.7349, 0.8368], ["O", 0.7605, 0.8033, 0.8672], ["O", 0.3657, 0.3013, 0.6689], ["O", 0.1654, 0.6998, 0.9182], ["O", 0.027, 0.698, 0.827], ["O", 0.5085, 0.0419, 0.963], ["Si", 0.0154, 0.9342, 0.6936], ["Sc", 0.1029, 0.5373, 0.8925], ["O", 0.1816, 0.1759, 0.8497], ["O", 0.7114, 0.8404, 0.8086], ["O", 0.6685, 0.3604, 0.6234]]}, "structure_after_r2scan": {"lattice_angstrom": [[9.228, 5.328, 0.0], [-9.228, 5.328, 0.0], [0.0, 0.0, 46.649]], "sites_fractional": [["Si", 0.0008, 0.4966, 0.586], ["Si", 0.1619, 0.8271, 0.5887], ["Si", 0.9937, 0.9943, 0.5882], ["Si", 0.1633, 0.3311, 0.5866], ["Si", 0.3346, 0.6679, 0.5866], ["Si", 0.3266, 0.1572, 0.5911], ["Si", 0.4932, 0.4964, 0.5891], ["Si", 0.6642, 0.8313, 0.585], ["Si", 0.4995, 0.9986, 0.5863], ["Si", 0.6657, 0.336, 0.5881], ["Si", 0.8319, 0.6652, 0.5872], ["Si", 0.8334, 0.1676, 0.5864], ["C", 0.1662, 0.6642, 0.574], ["C", 0.3304, 0.9967, 0.5754], ["C", 0.1645, 0.1628, 0.5758], ["C", 0.3309, 0.4985, 0.5743], ["C", 0.4995, 0.8329, 0.5722], ["C", 0.4939, 0.3288, 0.5763], ["C", 0.6622, 0.6621, 0.5744], ["C", 0.8306, 0.9991, 0.5737], ["C", 0.6655, 0.1683, 0.5747], ["C", 0.8337, 0.4992, 0.5742], ["C", 0.9984, 0.8315, 0.5739], ["C", 0.9989, 0.3314, 0.5723], ["Si", 0.1666, 0.6663, 0.5335], ["Si", 0.3323, 0.9996, 0.5342], ["Si", 0.1666, 0.1655, 0.5343], ["Si", 0.333, 0.4998, 0.5336], ["Si", 0.4998, 0.8332, 0.5326], ["Si", 0.498, 0.3319, 0.5345], ["Si", 0.6655, 0.6653, 0.5336], ["Si", 0.8331, 1.0, 0.5333], ["Si", 0.6665, 0.1673, 0.5336], ["Si", 0.8336, 0.5, 0.5335], ["Si", 1.0, 0.8331, 0.5337], ["Si", 0.9999, 0.3332, 0.5327], ["C", 0.1667, 0.5, 0.5201], ["C", 0.3333, 0.8333, 0.5201], ["C", 0.1667, 1.0, 0.5201], ["C", 0.3333, 0.3333, 0.5201], ["C", 0.5, 0.6667, 0.5201], ["C", 0.5, 0.1667, 0.5201], ["C", 0.6667, 0.5, 0.5201], ["C", 0.8333, 0.8333, 0.5201], ["C", 0.6667, 1.0, 0.5201], ["C", 0.8333, 0.3333, 0.5201], ["C", 0.0, 0.6667, 0.5201], ["C", 0.0, 0.1667, 0.5201], ["Si", 0.1667, 0.5, 0.4795], ["Si", 0.3333, 0.8333, 0.4795], ["Si", 0.1667, 1.0, 0.4795], ["Si", 0.3333, 0.3333, 0.4795], ["Si", 0.5, 0.6667, 0.4795], ["Si", 0.5, 0.1667, 0.4795], ["Si", 0.6667, 0.5, 0.4795], ["Si", 0.8333, 0.8333, 0.4795], ["Si", 0.6667, 1.0, 0.4795], ["Si", 0.8333, 0.3333, 0.4795], ["Si", 0.0, 0.6667, 0.4795], ["Si", 0.0, 0.1667, 0.4795], ["C", 0.1667, 0.6667, 0.466], ["C", 0.3333, 0.0, 0.466], ["C", 0.1667, 0.1667, 0.466], ["C", 0.3333, 0.5, 0.466], ["C", 0.5, 0.8333, 0.466], ["C", 0.5, 0.3333, 0.466], ["C", 0.6667, 0.6667, 0.466], ["C", 0.8333, 0.0, 0.466], ["C", 0.6667, 0.1667, 0.466], ["C", 0.8333, 0.5, 0.466], ["C", 0.0, 0.8333, 0.466], ["C", 0.0, 0.3333, 0.466], ["Si", 0.1667, 0.6667, 0.4255], ["Si", 0.3333, 0.0, 0.4255], ["Si", 0.1667, 0.1667, 0.4255], ["Si", 0.3333, 0.5, 0.4255], ["Si", 0.5, 0.8333, 0.4255], ["Si", 0.5, 0.3333, 0.4255], ["Si", 0.6667, 0.6667, 0.4255], ["Si", 0.8333, 0.0, 0.4255], ["Si", 0.6667, 0.1667, 0.4255], ["Si", 0.8333, 0.5, 0.4255], ["Si", 0.0, 0.8333, 0.4255], ["Si", 0.0, 0.3333, 0.4255], ["C", 1.0, 0.5, 0.4122], ["C", 0.1667, 0.8333, 0.4122], ["C", 0.0, 0.0, 0.4122], ["C", 0.1667, 0.3333, 0.4122], ["C", 0.3333, 0.6667, 0.4122], ["C", 0.3333, 0.1667, 0.4122], ["C", 0.5, 0.5, 0.4122], ["C", 0.6667, 0.8333, 0.4122], ["C", 0.5, 1.0, 0.4122], ["C", 0.6667, 0.3333, 0.4122], ["C", 0.8333, 0.6667, 0.4122], ["C", 0.8333, 0.1667, 0.4122], ["Si", 1.0, 0.5, 0.3716], ["Si", 0.1667, 0.8333, 0.3716], ["Si", 0.0, 0.0, 0.3716], ["Si", 0.1667, 0.3333, 0.3716], ["Si", 0.3333, 0.6667, 0.3716], ["Si", 0.3333, 0.1667, 0.3716], ["Si", 0.5, 0.5, 0.3716], ["Si", 0.6667, 0.8333, 0.3716], ["Si", 0.5, 1.0, 0.3716], ["Si", 0.6667, 0.3333, 0.3716], ["Si", 0.8333, 0.6667, 0.3716], ["Si", 0.8333, 0.1667, 0.3716], ["C", 0.1667, 0.6667, 0.358], ["C", 0.3333, 0.0, 0.358], ["C", 0.1667, 0.1667, 0.358], ["C", 0.3333, 0.5, 0.358], ["C", 0.5, 0.8333, 0.358], ["C", 0.5, 0.3333, 0.358], ["C", 0.6667, 0.6667, 0.358], ["C", 0.8333, 0.0, 0.358], ["C", 0.6667, 0.1667, 0.358], ["C", 0.8333, 0.5, 0.358], ["C", 0.0, 0.8333, 0.358], ["C", 0.0, 0.3333, 0.358], ["H", 0.1667, 0.6667, 0.3351], ["H", 0.3333, 0.0, 0.3351], ["H", 0.1667, 0.1667, 0.3351], ["H", 0.3333, 0.5, 0.3351], ["H", 0.5, 0.8333, 0.3351], ["H", 0.5, 0.3333, 0.3351], ["H", 0.6667, 0.6667, 0.3351], ["H", 0.8333, 0.0, 0.3351], ["H", 0.6667, 0.1667, 0.3351], ["H", 0.8333, 0.5, 0.3351], ["H", 0.0, 0.8333, 0.3351], ["H", 0.0, 0.3333, 0.3351], ["Si", 0.0047, 0.5069, 0.0008], ["Si", 0.1687, 0.8345, 0.0013], ["Si", 0.0028, 0.9977, 0.9994], ["Si", 0.165, 0.3334, 0.9995], ["Si", 0.3315, 0.6687, 0.9996], ["Si", 0.3385, 0.1701, 0.9998], ["Si", 0.5026, 0.5025, 0.0003], ["Si", 0.6681, 0.8318, 0.9991], ["Si", 0.5024, 0.0058, 0.9988], ["Si", 0.6686, 0.3352, 0.0005], ["Si", 0.8318, 0.6669, 0.0003], ["Si", 0.8389, 0.1722, 0.9991], ["C", 0.1695, 0.6697, 0.0153], ["C", 0.3353, 0.0024, 0.0135], ["C", 0.1688, 0.1674, 0.0123], ["C", 0.3335, 0.501, 0.0121], ["C", 0.5021, 0.8366, 0.0113], ["C", 0.5022, 0.3365, 0.0139], ["C", 0.6673, 0.6682, 0.0146], ["C", 0.8356, 0.0014, 0.0117], ["C", 0.6705, 0.1684, 0.0131], ["C", 0.8346, 0.5016, 0.013], ["C", 0.0002, 0.8324, 0.0135], ["C", 0.0021, 0.3374, 0.0136], ["Si", 0.1672, 0.667, 0.0546], ["Si", 0.3338, 0.0003, 0.0538], ["Si", 0.1672, 0.1666, 0.0534], ["Si", 0.333, 0.5, 0.0534], ["Si", 0.5003, 0.8342, 0.0531], ["Si", 0.5003, 0.334, 0.054], ["Si", 0.6667, 0.6669, 0.0543], ["Si", 0.8335, 1.0, 0.0532], ["Si", 0.6675, 0.1667, 0.0536], ["Si", 0.8333, 0.5001, 0.0538], ["Si", 0.9997, 0.8328, 0.0539], ["Si", 0.0002, 0.3341, 0.0539], ["C", 0.1667, 0.5, 0.0674], ["C", 0.3333, 0.8333, 0.0674], ["C", 0.1667, 1.0, 0.0674], ["C", 0.3333, 0.3333, 0.0674], ["C", 0.5, 0.6667, 0.0674], ["C", 0.5, 0.1667, 0.0674], ["C", 0.6667, 0.5, 0.0674], ["C", 0.8333, 0.8333, 0.0674], ["C", 0.6667, 1.0, 0.0674], ["C", 0.8333, 0.3333, 0.0674], ["C", 0.0, 0.6667, 0.0674], ["C", 0.0, 0.1667, 0.0674], ["Si", 0.1667, 0.5, 0.1079], ["Si", 0.3333, 0.8333, 0.1079], ["Si", 0.1667, 1.0, 0.1079], ["Si", 0.3333, 0.3333, 0.1079], ["Si", 0.5, 0.6667, 0.1079], ["Si", 0.5, 0.1667, 0.1079], ["Si", 0.6667, 0.5, 0.1079], ["Si", 0.8333, 0.8333, 0.1079], ["Si", 0.6667, 1.0, 0.1079], ["Si", 0.8333, 0.3333, 0.1079], ["Si", 0.0, 0.6667, 0.1079], ["Si", 0.0, 0.1667, 0.1079], ["C", 0.1667, 0.6667, 0.1215], ["C", 0.3333, 0.0, 0.1215], ["C", 0.1667, 0.1667, 0.1215], ["C", 0.3333, 0.5, 0.1215], ["C", 0.5, 0.8333, 0.1215], ["C", 0.5, 0.3333, 0.1215], ["C", 0.6667, 0.6667, 0.1215], ["C", 0.8333, 0.0, 0.1215], ["C", 0.6667, 0.1667, 0.1215], ["C", 0.8333, 0.5, 0.1215], ["C", 0.0, 0.8333, 0.1215], ["C", 0.0, 0.3333, 0.1215], ["Si", 0.1667, 0.6667, 0.1619], ["Si", 0.3333, 0.0, 0.1619], ["Si", 0.1667, 0.1667, 0.1619], ["Si", 0.3333, 0.5, 0.1619], ["Si", 0.5, 0.8333, 0.1619], ["Si", 0.5, 0.3333, 0.1619], ["Si", 0.6667, 0.6667, 0.1619], ["Si", 0.8333, 0.0, 0.1619], ["Si", 0.6667, 0.1667, 0.1619], ["Si", 0.8333, 0.5, 0.1619], ["Si", 0.0, 0.8333, 0.1619], ["Si", 0.0, 0.3333, 0.1619], ["C", 1.0, 0.5, 0.1753], ["C", 0.1667, 0.8333, 0.1753], ["C", 0.0, 0.0, 0.1753], ["C", 0.1667, 0.3333, 0.1753], ["C", 0.3333, 0.6667, 0.1753], ["C", 0.3333, 0.1667, 0.1753], ["C", 0.5, 0.5, 0.1753], ["C", 0.6667, 0.8333, 0.1753], ["C", 0.5, 1.0, 0.1753], ["C", 0.6667, 0.3333, 0.1753], ["C", 0.8333, 0.6667, 0.1753], ["C", 0.8333, 0.1667, 0.1753], ["Si", 1.0, 0.5, 0.2159], ["Si", 0.1667, 0.8333, 0.2159], ["Si", 0.0, 0.0, 0.2159], ["Si", 0.1667, 0.3333, 0.2159], ["Si", 0.3333, 0.6667, 0.2159], ["Si", 0.3333, 0.1667, 0.2159], ["Si", 0.5, 0.5, 0.2159], ["Si", 0.6667, 0.8333, 0.2159], ["Si", 0.5, 1.0, 0.2159], ["Si", 0.6667, 0.3333, 0.2159], ["Si", 0.8333, 0.6667, 0.2159], ["Si", 0.8333, 0.1667, 0.2159], ["C", 0.1667, 0.6667, 0.2294], ["C", 0.3333, 0.0, 0.2294], ["C", 0.1667, 0.1667, 0.2294], ["C", 0.3333, 0.5, 0.2294], ["C", 0.5, 0.8333, 0.2294], ["C", 0.5, 0.3333, 0.2294], ["C", 0.6667, 0.6667, 0.2294], ["C", 0.8333, 0.0, 0.2294], ["C", 0.6667, 0.1667, 0.2294], ["C", 0.8333, 0.5, 0.2294], ["C", 0.0, 0.8333, 0.2294], ["C", 0.0, 0.3333, 0.2294], ["H", 0.1667, 0.6667, 0.2524], ["H", 0.3333, 0.0, 0.2524], ["H", 0.1667, 0.1667, 0.2524], ["H", 0.3333, 0.5, 0.2524], ["H", 0.5, 0.8333, 0.2524], ["H", 0.5, 0.3333, 0.2524], ["H", 0.6667, 0.6667, 0.2524], ["H", 0.8333, 0.0, 0.2524], ["H", 0.6667, 0.1667, 0.2524], ["H", 0.8333, 0.5, 0.2524], ["H", 0.0, 0.8333, 0.2524], ["H", 0.0, 0.3333, 0.2524], ["Si", 0.6964, 0.3901, 0.6564], ["O", 0.4675, 0.3026, 0.762], ["O", 0.281, 0.5493, 0.8698], ["O", 0.0322, 0.8676, 0.7256], ["Si", 0.2971, 0.6031, 0.6943], ["O", 0.7536, 0.5051, 0.7681], ["O", 0.5385, 0.1637, 0.8107], ["O", 0.8606, 0.1894, 0.964], ["O", 0.6645, 0.6475, 0.9169], ["O", 0.5281, 0.2056, 0.9171], ["O", 0.9275, 0.1293, 0.8405], ["Sc", 0.0498, 0.6604, 0.653], ["O", 0.4365, 0.5746, 0.7792], ["O", 0.7094, 0.5779, 0.824], ["Si", 0.5247, 0.2454, 0.8835], ["O", 0.9997, 0.1329, 0.9229], ["Sc", 0.5659, 0.4882, 0.7864], ["O", 0.1458, 0.3335, 0.6217], ["Si", 0.0021, 0.3273, 0.6354], ["O", 0.9862, 0.9119, 0.8243], ["O", 0.3637, 0.6943, 0.6216], ["O", 0.7113, 0.905, 0.7493], ["O", 0.668, 0.3393, 0.8664], ["Sc", 0.3179, 0.3784, 0.8475], ["O", 0.8834, 0.0603, 0.7878], ["Sc", 0.2407, 0.0749, 0.88], ["O", 0.1872, 0.4776, 0.7175], ["O", 0.8516, 0.9139, 0.6958], ["O", 0.418, 0.3488, 0.815], ["O", 0.367, 0.1787, 0.9649], ["Si", 0.3881, 0.8384, 0.7372], ["O", 0.3967, 0.1089, 0.6827], ["Sc", 0.4526, 0.185, 0.7288], ["O", 0.8587, 0.4893, 0.669], ["Si", 0.9742, 0.3038, 0.8364], ["Si", 0.0255, 0.154, 0.7685], ["O", 0.146, 0.3217, 0.9646], ["O", 0.2005, 0.6479, 0.6752], ["O", 0.8374, 0.2886, 0.8161], ["Si", 0.8002, 0.726, 0.8943], ["O", 0.8256, 0.6658, 0.6221], ["O", 0.4748, 0.4955, 0.6242], ["O", 0.0683, 0.3166, 0.7636], ["Si", 0.0395, 0.0843, 0.8258], ["O", 0.6766, 0.3257, 0.7208], ["O", 0.4096, 0.7341, 0.7153], ["Si", 0.0758, 0.8284, 0.8138], ["O", 0.3983, 0.2926, 0.8802], ["O", 0.5341, 0.8662, 0.6672], ["O", 0.4037, 0.5603, 0.676], ["Si", 0.1448, 0.8784, 0.7498], ["O", 0.3367, 0.7, 0.8182], ["Sc", 0.437, 0.9676, 0.8349], ["O", 0.521, 0.5198, 0.9651], ["O", 0.4703, 0.8435, 0.8612], ["Si", 0.029, 0.0022, 0.9306], ["O", 0.5963, 0.4574, 0.6679], ["Si", 0.3953, 0.6816, 0.8502], ["Si", 0.8198, 0.0003, 0.7223], ["Sc", 0.5588, 0.0415, 0.6855], ["O", 0.8085, 0.6622, 0.9652], ["O", 0.7244, 0.2357, 0.7666], ["O", 0.6761, 0.2363, 0.6687], ["O", 0.6383, 0.0072, 0.8008], ["Si", 0.1669, 0.6788, 0.952], ["O", 0.7661, 0.1014, 0.707], ["Si", 0.348, 0.6552, 0.7851], ["O", 0.5017, 0.6152, 0.8422], ["O", 0.8638, 0.6262, 0.8837], ["O", 0.008, 0.4798, 0.622], ["O", 0.0078, 0.9815, 0.9648], ["Si", 0.7696, 0.389, 0.7503], ["O", 0.1692, 0.8201, 0.9663], ["Si", 0.101, 0.4614, 0.7471], ["O", 0.6505, 0.8288, 0.6215], ["Si", 0.0046, 0.2585, 0.9433], ["O", 0.2733, 0.0444, 0.7541], ["O", 0.2506, 0.9505, 0.8184], ["O", 0.1502, 0.8059, 0.6229], ["O", 0.9986, 0.3234, 0.669], ["O", 0.1862, 0.5822, 0.7709], ["O", 0.1839, 0.0368, 0.9185], ["Sc", 0.3512, 0.166, 0.7945], ["O", 0.6669, 0.8051, 0.964], ["Sc", 0.8387, 0.5128, 0.8492], ["O", 0.9165, 0.8678, 0.911], ["O", 0.9556, 0.7741, 0.6719], ["Sc", 0.8573, 0.3264, 0.6952], ["O", 0.3127, 0.1324, 0.6268], ["O", 0.0243, 0.5356, 0.9661], ["O", 0.1383, 0.3654, 0.8257], ["Si", 0.718, 0.9285, 0.7847], ["O", 0.6531, 0.3214, 0.9655], ["O", 0.5096, 0.9818, 0.6212], ["Si", 0.4466, 0.4562, 0.6582], ["O", 0.1314, 0.1406, 0.7925], ["O", 0.9671, 0.9753, 0.6226], ["Sc", 0.8277, 0.8187, 0.6451], ["Si", 0.6647, 0.6591, 0.9516], ["O", 0.9648, 0.4096, 0.8602], ["O", 0.8566, 0.1909, 0.6213], ["Si", 0.506, 0.8373, 0.6341], ["Si", 0.5112, 0.1831, 0.9512], ["O", 0.0561, 0.8114, 0.7788], ["O", 0.9834, 0.0856, 0.7365], ["O", 0.4264, 0.0787, 0.8687], ["O", 0.218, 0.7916, 0.7357], ["O", 0.4296, 0.8163, 0.7693], ["Si", 0.2891, 0.1363, 0.6619], ["O", 0.4844, 0.006, 0.7268], ["O", 0.3081, 0.6719, 0.9648], ["O", 0.1314, 0.0422, 0.6775], ["O", 0.0219, 0.3772, 0.9206], ["O", 0.9405, 0.4404, 0.7372], ["Si", 0.6896, 0.1817, 0.7992], ["Si", 0.6779, 0.7018, 0.8351], ["O", 0.7511, 0.779, 0.8649], ["O", 0.318, 0.2985, 0.6668], ["O", 0.1667, 0.6885, 0.918], ["O", 0.0223, 0.6818, 0.8303], ["O", 0.5065, 0.0359, 0.9637], ["Si", 0.0042, 0.9047, 0.6942], ["Sc", 0.1039, 0.5231, 0.893], ["O", 0.177, 0.1522, 0.8474], ["O", 0.6924, 0.7981, 0.8057], ["O", 0.6702, 0.356, 0.6226]]}, "definitions": "The barrier for holes is the channel's valence edge less the insulator's, and that for electrons is the insulator's conduction edge less the channel's. By our own rule, the glass's valence edge passes over one filled level for every 20 anions, which in oxides usually puts it 0.2 to 0.7 eV under the highest, and with nitrogen can put it further. Its conduction edge passes over up to as many empty levels that are spread over fewer than ten atoms.", "run_times": ["r²SCAN and HSE06 on the channel's crystal (8 atoms): 8 s on 16 vCPUs (Intel Xeon).", "melt, quench and vibrations of the glass with PET-MAD, 6 runs (114 atoms): 978 to 2,525 s each on 4 vCPUs (AMD EPYC, Intel Xeon).", "r²SCAN relaxation of the glass in the DFT code, 6 runs (114 atoms): 125 to 663 s each on 16 vCPUs (AMD EPYC, Intel Xeon).", "levels of the glass in the DFT code, once with HSE06 and twice with dielectric-dependent PBE0, 6 runs (114 atoms): 268 to 544 s each on 16 vCPUs (AMD EPYC, Intel Xeon).", "melt and quench of the insulator on the channel with PET-MAD, 10 runs (294 atoms): 718 to 2,287 s each on 16 vCPUs (AMD EPYC, Intel Xeon).", "r²SCAN relaxation of the stack in the DFT code, 10 runs (390 atoms): 190 to 456 s each on 16 vCPUs (AMD EPYC, Intel Xeon)."]}